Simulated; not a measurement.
{"formula": "Ir2CoGa", "space_group": "Fm-3m", "property": "Mössbauer parameters", "of": {"nucleus": "193Ir"}, "method": {"name": "r²SCAN", "program": "dft", "known_error": "In our tests its isomer shifts missed 7 measured ones by 0.12 mm/s on average, of a range of 2.5, but none was in an alloy."}, "notes": ["The parameters are for atoms at rest. They are calculated with harder PAW data than usual. Velocities are for the γ ray of 73 keV.", "The hyperfine field rests on the calculated magnetic order, leaves out its orbital and dipolar parts, which can be as large, and isn't given as a value. It has hardly been tested at this nucleus, and may be several times off.", "The isomer shift is against Ir metal, from the density at the nucleus by a straight line that is fitted to the measured shifts of 7 sites. So few sites make the known error itself unsure, and five of them are complex ions, which we calculated in salts of our own choice.", "The values leave out spin–orbit coupling.", "The remaining notes are on the crystal's structure and ground state.", "r²SCAN puts the magnetic metals Cr, Fe and Co too low in energy beside many of their compounds, so one that has been made can seem unstable, most of all where that element is among its competing phases.", "r²SCAN can give a metal moments that are too large, or that the real one lacks, and can choose the wrong order."], "values": {"sites": {"Ir": {"isomer_shift_mm_per_s": -0.8, "quadrupole_splitting_mm_per_s": 0, "contact_hyperfine_field_T": null}}}, "structure": {"cell": {"a": 5.974}, "sites": [["Ir", "8c", 0.25, 0.25, 0.25], ["Co", "4a", 0, 0, 0], ["Ga", "4b", 0.5, 0.5, 0.5]], "relaxed_in": "r²SCAN", "starting_structure": "a calculated one from the Alexandria database"}, "ground_state": {"method": "r²SCAN", "program": "dft", "energy_above_hull_meV_per_atom": 33, "magnetic_order": "ferromagnetic"}, "notes_on_the_results": {"notes": ["At Ir the calculation gives a contact hyperfine field of −90.0 T, counted as positive along the crystal's net spin moment.", "By Löwdin's projections, Ir's d orbitals hold 8.12 electrons. These counts move charge from anions to cations, so they compare only between sites with like neighbours, and to about 0.03 electron."]}, "run_times": {"this_property": ["r²SCAN single point with electric field gradients (4 atoms, 27×27×27 k-mesh, spin-polarised, 800 eV cutoff): 60 s on 16 vCPUs (AMD EPYC).", "r²SCAN single point with electric field gradients (4 atoms, 19×19×19 k-mesh, spin-polarised, 800 eV cutoff): 93 s on 4 vCPUs (AMD EPYC).", "r²SCAN single point (4 atoms, 16×16×16 k-mesh, spin-polarised): 35 s on 4 vCPUs (AMD EPYC).", "Together these used 25 vCPU-minutes."]}}